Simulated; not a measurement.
{"formula": "Y3Fe5O12", "space_group": "Ia-3d", "property": "magnetic ordering temperature, exchange couplings and magnons", "method": {"name": "r²SCAN linear response, with a classical Monte Carlo", "program": "The DFT code and UppASD 6.0.2"}, "notes": ["The spins are turned slightly, with all the electrons free to relax, and the energy is mapped on E = −Σ J e·e over pairs of unit vectors, so a positive J favours parallel spins.", "In a ferrimagnet the Curie–Weiss temperature describes only the susceptibility far above the transition, and says little about the transition itself.", "The magnons are from linear spin-wave theory without anisotropy.", "The response leaves out the U with which the crystal was relaxed.", "The Curie–Weiss temperature is much rougher than an ordering temperature, and can have the wrong sign where couplings compete.", "A coupling's neighbours are the number of such pairs that an atom of its first site has, on average.", "With the same couplings, quantum spins S would have mean-field and Curie–Weiss temperatures (S + 1)/S times as large as these classical ones.", "An element's sites are numbered as they come in the structure.", "The remaining notes are on the crystal's structure and ground state.", "In our tests on oxides, the gap in r²SCAN with a U missed measured ones by 0.5 eV on average, and was about as often too wide as too narrow.", "r²SCAN+U can choose the wrong magnetic order, or give one to a crystal that really has none."], "values": {"curie_temperature_K": 540, "mean_field_temperature_K": 862, "curie_weiss_temperature_K": -988, "model_keeps_the_order": true, "magnon_bandwidth_meV": 125, "spin_wave_stiffness_meV_Å2": 768, "exchange_stiffness_pJ_per_m": 6.5, "mean_spins_with_what_they_induce_μB": {"Fe1": 4.69, "Fe2": 4.8}, "chief_couplings": [{"pair": "Fe1–Fe2", "distance_Å": 3.46, "neighbours": 6, "spins": "opposed", "J_meV": -49.0}, {"pair": "Fe2–Fe2", "distance_Å": 3.79, "neighbours": 4, "spins": "parallel", "J_meV": -2.3}, {"pair": "Fe2–Fe2", "distance_Å": 5.8, "neighbours": 8, "spins": "parallel", "J_meV": -3.1}, {"pair": "Fe1–Fe1", "distance_Å": 5.37, "neighbours": 2, "spins": "parallel", "J_meV": -3.4}, {"pair": "Fe1–Fe1", "distance_Å": 5.37, "neighbours": 6, "spins": "parallel", "J_meV": 0.4}]}, "measured": ["The measured magnetic order is ferrimagnetic, at 10 to 300 K, by inelastic polarised neutron scattering, on a single crystal (Nambu and Shamoto, arXiv:2106.15752, 2021).", "The measured Curie temperature is 559 K, on a single crystal (quoted by Dubs et al., arXiv:1911.09400, 2019).", "A real order can be non-collinear, or repeat over a longer distance than any of the few arrangements that are calculated.", "Measured: Curie temperature 560 K (garnet, crystalline).", "Measured: Curie temperature 560 K (ferrimagnet).", "Measured: Curie temperature 292 °C (garnet, single crystal).", "Measured on Y3Fe5O12 (amorphous): Curie-Weiss temperature -500 K (roller-quenched flakes, under 3% crystalline, magnetic susceptibility).", "Measured on Y3Fe5O12 (amorphous): Curie-Weiss temperature -500 K (twin-roller quenched, susceptibility)."], "structure": {"cell": {"a": 12.393}, "sites": [["Y", "24c", 0.125, 0, 0.25], ["Fe", "16a", 0, 0, 0], ["Fe", "24d", 0.375, 0, 0.25], ["O", "96h", 0.0268, 0.0569, 0.6507]], "relaxed_in": "r²SCAN+U (U = 2.5 eV on Fe)", "starting_structure": "a measured one from the Crystallography Open Database"}, "ground_state": {"method": "r²SCAN+U", "program": "dft", "energy_above_hull_meV_per_atom": 0, "magnetic_order": "ferrimagnetic"}, "notes_on_the_results": {"notes": ["In this calculation it is an insulator.", "All of one atom's couplings add up to: Fe1 +287, Fe2 +168 meV. In such a sum each counts as positive where it favours this order. The model fades them out between 7 and 14 Å, and each sum is of the faded ones, though the chief couplings are given whole. In the model, parallel spins lie 236 meV per spin above this order, with the structure held.", "In the model this order is stable against every small turn, so no spiral, canting or other order lies lower.", "The response is on a k-mesh of 27 points, with a smearing of 0.05 eV.", "For Cr, Mn, Fe and Ni, r²SCAN's couplings are usually too strong (judging by Alaei et al., arXiv:2504.15764). Classical spins order too low, which partly hides that in the temperature."]}, "run_times": {"this_property": ["r²SCAN single point (80 atoms, 3×3×3 k-mesh, spin-polarised, light settings): 17 s on 16 vCPUs (AMD EPYC).", "r²SCAN single point with exchange couplings (80 atoms, 3×3×3 k-mesh, spin-polarised): 7.8 min on 16 vCPUs (Intel Xeon).", "UppASD, classical Heisenberg Monte Carlo temperature scan with the model's ground state and spin waves (20 spins and 2,464 couplings per cell, supercells of some thousands of spins): 2.7 min on 2 vCPUs (AMD EPYC).", "Together these used 2.2 vCPU-hours."]}}